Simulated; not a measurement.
{"formula": "Hf7As2P2", "space_group": "Imm2", "property": "plasma frequency and Fermi velocity", "method": {"name": "r²SCAN", "program": "The DFT code and BoltzTraP2 26.3.1", "known_error": "In our tests on 28 metals, its plasma frequencies missed the measured ones by 13% in the median and were mostly too high, most of all in the magnets Fe and FeSn, at 1.7 and 2.6 times the measured."}, "notes": ["BoltzTraP2 interpolated the bands from 181 irreducible k-points. The sums over the Fermi surface are at 300 K, without spin–orbit coupling. The plasma frequency is Drude's, unscreened. All electrons are taken to have one mean free path λ, which isn't calculated. Correlations that make electrons heavier are left out."], "values": {"plasma_frequency_eV": 2.72, "rms_fermi_velocity_1e5_m_per_s": 3.22, "resistivity_times_mean_free_path_1e-16_ohm_m2": 23.5, "lowest_plasma_frequency_eV": 2.06, "highest_plasma_frequency_eV": 3.31, "resistivity_times_mean_free_path_along_best_axis_1e-16_ohm_m2": 16.2, "resistivity_times_mean_free_path_along_worst_axis_1e-16_ohm_m2": 34.9}, "structure": {"cell": {"a": 3.555, "b": 14.025, "c": 8.239}, "sites": [["Hf", "2a", 0, 0, 0], ["Hf", "4d", 0, 0.1168, 0.4112], ["Hf", "4d", 0, 0.3227, 0.6193], ["Hf", "4d", 0, 0.3504, 0.2394], ["As", "2a", 0, 0, 0.6723], ["As", "2b", 0, 0.5, 0.7591], ["P", "4d", 0, 0.2476, 0.9222]], "relaxed_in": "r²SCAN", "starting_structure": "a calculated one from the Alexandria database"}, "ground_state": {"method": "r²SCAN", "program": "dft", "energy_above_hull_meV_per_atom": 24, "magnetic_order": "none"}, "notes_on_the_results": {"notes": ["The plasma frequency is 3.31 eV along a, 2.63 along c and 2.06 along b, with a root mean square of 2.72. On their own k-mesh, these sums have 0.51 states per eV and atom at the Fermi level.", "The resistivity times λ is 16.2 × 10⁻¹⁶ Ω m² along a, 26.8 along c and 34.9 along b, with a harmonic mean of 23.5."]}, "run_times": {"this_property": ["r²SCAN single point with band energies, 3 runs (11 atoms, 225 k-points): from 16 s (bands at 76 k-points) to 48 s (bands at 320 k-points) on 16 vCPUs (AMD EPYC), summing to 88 s.", "BoltzTraP2, band interpolation and Boltzmann transport, 2 runs (11 atoms, 6 bands): 3 s (76 irreducible k-points) and 3 s (181 irreducible k-points) on 4 vCPUs (AMD EPYC).", "Together these used 24 vCPU-minutes."]}}